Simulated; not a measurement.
{"formula": "LaYO3", "space_group": "Ibca", "property": "band gap under pressure", "method": {"name": "r²SCAN, from cells of slightly less and more volume with the shape and atoms relaxed, at 0 K", "program": "dft", "known_error": "In our tests of r²SCAN on nine mostly stiff crystals without moments, the gap's dE/d ln V was on average 1.0 eV from the measured one and its dE/dP 7 meV per GPa, though a soft crystal's error per GPa can be many times that."}, "notes": ["The remaining notes are on the crystal's structure and ground state.", "The gap in r²SCAN is typically 20 to 30% too narrow, by our tests."], "caution": "Some of these results are doubtful; see the notes after them.", "values": {"gap_slope_with_pressure_meV_per_GPa": null, "gap_slope_with_log_volume_eV": null, "least_direct_gap_slope_with_log_volume_eV": -1.58, "hydrostatic_bulk_modulus_GPa": 134}, "structure": {"cell": {"a": 10.971, "b": 10.992, "c": 11.023}, "sites": [["La", "8a", 0, 0, 0], ["La", "8d", 0.25, 0.2236, 0], ["Y", "8c", 0.2182, 0, 0.25], ["Y", "8e", 0, 0.25, 0.2779], ["O", "16f", 0.098, 0.142, 0.1342], ["O", "16f", 0.1308, 0.1037, 0.8497], ["O", "16f", 0.1404, 0.1262, 0.3907]], "relaxed_in": "r²SCAN", "starting_structure": "an ordered model of a disordered alloy, made by putting other elements into a structure from the Materials Project or the Crystallography Open Database and relaxing it with the learned potential PET-OMat"}, "ground_state": {"method": "r²SCAN", "program": "dft", "energy_above_hull_meV_per_atom": 32, "band_gap_eV": 4.22, "magnetic_order": "none"}, "notes_on_the_results": {"notes": ["With 2% less and more volume (steps of 0.02 in ln V), and the shape and atoms relaxed, the pressure changes by +2.79 and −2.56 GPa, which is a bulk modulus of 134 GPa. Each 1% of volume changes a by 0.36%, b by 0.33% and c by 0.31%.", "The r²SCAN gap changes by +30 meV when squeezed and by −43 meV when stretched. Those make no single slope, as the top of the valence bands moves to another k-point when stretched. The squeezed side alone gives a dE/d ln V of −1.50 eV and the stretched side −2.13, and neither counts as a result.", "The least direct gap changes by +30 meV when squeezed and by −33 meV when stretched, so its dE/d ln V is −1.58 eV and its dE/dP is 11.8 meV per GPa.", "The remaining notes are on the crystal's structure and ground state.", "Another structure of this formula, one from the Materials Project in space group Pnma, lies 16 meV per atom below the crystal."]}, "run_times": {"this_property": ["r²SCAN relaxation in a fixed cell, 6 runs (40 atoms, 72 k-points): from 35 s (3 steps) to 68 s (4 steps) on 16 vCPUs, summing to 4.7 min.", "r²SCAN single point with band energies, 3 runs (40 atoms): from 22 s (3×3×3 k-mesh, bands at 36 k-points) to 25 s (16 k-points, bands at 37 k-points) on 16 vCPUs (AMD EPYC), summing to 69 s.", "Together these used 94 vCPU-minutes."]}}